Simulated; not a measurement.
{"formula": "Rb2Tl3GaBr6", "space_group": "C2/m", "property": "refractive index and optical absorption", "method": {"name": "r²SCAN+rVV10 by independent particles, moved to HSE06's gap, without excitons, local fields, phonons or spin–orbit coupling", "program": "dft", "known_error": "In our tests on 54 crystals with direct gaps over 1.2 eV, it missed the refractive index measured below the gap by 3% on average, while Abbe numbers were about a quarter too high, and absorption near the edge was often only half the measured."}, "notes": ["If p, d or f levels of Tl form a band edge, spin–orbit coupling mixes them, which can shrink the spread between polarisations.", "The onsets share the error of HSE06's gap. In our tests on 150 semiconductors to which it gave 1 to 4 eV, HSE06 missed the measured gap by 0.3 eV on average, and was up to about 1 eV too narrow in ionic ones.", "In our tests on five halides of Tl or Pb, HSE06's gap with the coupling was 0.4 to 1.0 eV narrower than the measured one.", "Coordinates of k are in the reciprocal axes of the conventional cell.", "The remaining notes are on the crystal's structure and ground state.", "Without spin–orbit coupling, the gap in r²SCAN+rVV10 of a halide of Tl or Pb is typically about 10% too narrow.", "With spin–orbit coupling a gap in r²SCAN+rVV10 is usually too narrow, so it needn't be nearer the real one than the gap without."], "caution": "Some of these results are doubtful; see the notes after them.", "structure": {"cell": {"a": 20.388, "b": 4.684, "c": 9.372, "beta": 103.35}, "sites": [["Rb", "4i", 0.3367, 0, 0.1693], ["Tl", "2a", 0, 0, 0], ["Tl", "4i", 0.3305, 0, 0.6612], ["Ga", "2c", 0, 0, 0.5], ["Br", "4i", 0.1572, 0, 0.5745], ["Br", "4i", 0.1656, 0, 0.0887], ["Br", "4i", 0.4947, 0, 0.736]], "relaxed_in": "r²SCAN+rVV10", "starting_structure": "a calculated one from the Alexandria database"}, "values": {"refractive_index_at_long_wavelengths": 2.01, "electronic_permittivity": 4.02, "refractive_index_at_589_nm": 2.1, "refractive_index_at_589_nm_by_polarisation": {"nearly perpendicular to the ab plane": 2.09, "along b": 2.1, "at 5° from a": 2.11}, "birefringence_at_long_wavelengths": 0.017, "birefringence_at_589_nm": 0.018, "abbe_number": 14, "onset_of_direct_absorption_at_1_per_μm_eV": 3.29, "onset_above_band_gap_eV": 0.04, "onset_of_direct_absorption_at_10_per_μm_eV": 4.0, "direct_absorption_at_589_nm_per_μm": 0, "efficiency_of_an_ideal_solar_cell_0.5_μm_thick_by_direct_absorption_percent": 2.2}, "ground_state": {"method": "r²SCAN+rVV10", "program": "dft", "energy_above_hull_meV_per_atom": 74, "magnetic_order": "none"}, "notes_on_the_results": {"notes": ["Every transition is moved up by 0.48 eV, which makes the least direct gap 3.29 eV, as in HSE06. The band gap in HSE06 is 3.24 eV, and without phonons nothing is absorbed between the two.", "The transition across r²SCAN+rVV10's least direct gap, at the zone-boundary point k = (0.5, 0.5, 0), is allowed: its Kane energy 2|p|²/m is 1.49 eV, as a mean over polarisations.", "Some polarisation reaches 1 per μm at 3.29 eV, and at 3.61 eV all of them do, a spread of 0.32 eV. The first polarisation lies along b and the last nearly perpendicular to the bc plane, 90° apart.", "Up to 10 eV, the mean ε₂, smoothed by 0.1 eV, has peaks of 6.8 at 5.8 eV and 4.8 at 7.5 eV.", "Spin–orbit coupling, which is left out, narrows the least direct gap by 0.15 eV, and may move the onsets by as much."]}, "run_times": {"this_property": ["HSE06 single point with band energies (12 atoms, 30 k-points, bands at 8 k-points): 20 s on 16 vCPUs (Intel Xeon).", "r²SCAN+rVV10 single point with independent-particle optics (12 atoms, 36 k-points, 130 bands, k·p interpolation between the k-points): 95 s on 4 vCPUs (Intel Xeon).", "r²SCAN+rVV10 single point with independent-particle optics (12 atoms, 36 k-points, 1 k-point for the optics, 30 empty bands): 60 s on 4 vCPUs (Intel Xeon).", "Together these used 16 vCPU-minutes."]}}